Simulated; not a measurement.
{"material": "amorphous SiO₂/largely crystalline HfO₂ with an oxide layer of 75% Zr and 25% Ce", "family": "dipole layers between amorphous silica and largely crystalline hafnia", "design": {"dopant": "Ce", "codopant": "Zr", "share": 75}, "added_cations_1e14_per_cm2": {"Ce": 1.81, "Zr": 5.44}, "method": "Learned potentials made this structure. NEP89 quenched the two films, and PET-MAD relaxed them, and then, with every mass set to 25 u, melted the middle of the stack at 5000 K, held it at 3200 K for 4.5 ps, cooled it to 1400 K in 9 ps and then to 100 K, and relaxed it. r²SCAN at 500 eV (PAW, Γ point, dipole correction) then relaxed it for up to 12 steps, towards 0.12 eV/Å. Atoms tagged 0 stayed where the potentials put them, and those tagged 2 moved as one body. The undoped stacks' and crystalline oxides' values were calculated beforehand in the DFT code, with the same PAW files. A threshold shift is the vacuum step of a blank, which is the same stack with a layer of HfO₂, less this stack's.", "check_against_measurements": "This method missed its check: for six elements, differences between mean shifts were 0.32 V off, where 0.25 was allowed and predicting no change gives 0.44. That supports a large change's direction, and not its size. The other quantities are unchecked. No measured shift was compared for Ce. No measured shift was compared for Zr.", "limits": "There is no silicon channel, gate metal or fixed charge, and the layer was put at the interface by hand. The potentials have no explicit long-range electrostatics. PET-MAD's energies favour large dipoles more than r²SCAN's do, so it probably exaggerates differences between layers. The slab's free faces can set its gap. The melt's height is fixed by an assumed volume for each oxide, which the added thickness mostly repeats.", "note": "This is one small glass. Its step scatters from glass to glass by 0.6 to 1.2 V, depending on the layer, so only the mean of many is a prediction. A state's shares are as the DFT code divides it among the atoms, and another division would give other shares.", "zero_of_the_shifts": "The blank only adds HfO₂ to HfO₂, which should shift nothing, yet its vacuum step lies 0.26 ± 0.05 V from that of the stack with no layer, for an unknown cause. So the zero of these shifts is unsure by about that much, and those from the blank were mostly more negative than the measured ones.", "threshold_shift_of_all_cells_V": {"mean": -0.289, "standard_error": 0.06, "cells": 124, "mean_from_the_stack_with_no_layer": -0.02}, "r2SCAN": {"vacuum_step_hafnia_less_silica_eV": -2.19, "slab_gap_eV": 0.412, "highest_filled_state_shares": {"Si": 0.03, "O": 0.95, "Hf": 0.0, "Zr": 0.02, "Ce": 0.0}, "lowest_empty_state_shares": {"Si": 0.0, "O": 0.04, "Hf": 0.0, "Zr": 0.0, "Ce": 0.95}, "threshold_shift_V": 0.349, "largest_force_left_eV_per_angstrom": 0.089, "dopants": {"Ce": {"effective_coordination_number": 6.41, "oxygen_bond_angstrom": 2.333, "share_of_its_oxygens_on_Si": 0.57, "share_of_its_oxygens_on_Hf": 0.43}, "Zr": {"effective_coordination_number": 4.69, "oxygen_bond_angstrom": 2.053, "share_of_its_oxygens_on_Si": 0.5, "share_of_its_oxygens_on_Hf": 0.46}}, "Si_O_Si_bridges": 40, "oxygens_on_one_Si": 17, "O_O_bonds": 0}, "structure_from_the_learned_potentials": {"cell_angstrom": [10.5, 10.5, 29.0], "elements": "Si O O O O Si Si O O O Si O Si O O Si Si O Si Si O O O O O O O Si O O Si O O O O O O O Si O Si Si O O Si O Si O O O O Si O O O O Si O O O Si O O Si O O Si O O Si Si Si O O O O Hf O O Hf Hf O O O O O Hf O O O O O Hf O O O Hf O O O O O O Hf O O Hf Hf Hf O O O O O Hf O O Hf Hf Hf O O Hf O O Hf O O O O Hf Hf O O Hf O Hf O Hf Hf O Hf Hf O O O O Zr Zr O O O Zr O Ce Zr O O O O O Ce O Zr O O O Zr", "tags": "111110100100100011010101010011010011110010011010100100100001111001011011112111211211121112121122212211112122121221111112222221212122112222122222111111111111111111111111", "positions_angstrom": [[7.326, 3.981, 15.241], [6.778, 5.465, 11.002], [1.174, 4.827, 15.519], [8.572, 0.634, 13.647], [7.651, 6.974, 15.901], [1.683, 9.349, 5.764], [8.108, 5.759, 9.999], [3.358, 4.165, 8.359], [4.925, 0.256, 5.521], [10.118, 8.787, 10.734], [9.61, 0.079, 5.948], [5.833, 0.377, 7.988], [0.878, 5.812, 14.243], [0.012, 7.313, 8.64], [5.95, 8.423, 5.192], [5.747, 9.278, 8.258], [7.737, 2.646, 9.774], [6.105, 2.595, 9.899], [7.364, 8.308, 6.036], [4.236, 1.016, 13.443], [2.105, 6.207, 7.607], [8.833, 4.61, 15.565], [8.967, 1.576, 5.77], [7.486, 2.392, 15.594], [4.511, 8.769, 7.313], [5.652, 9.076, 9.865], [7.072, 8.589, 7.619], [4.584, 9.181, 5.718], [8.364, 4.092, 9.898], [5.391, 1.457, 14.485], [1.116, 0.447, 8.069], [4.13, 9.874, 13.438], [8.209, 4.13, 6.46], [3.106, 8.949, 5.041], [9.875, 6.457, 14.203], [4.678, 1.373, 11.928], [8.201, 1.678, 11.006], [4.857, 7.314, 14.817], [8.014, 2.541, 6.692], [8.266, 6.064, 8.36], [10.416, 7.291, 10.259], [0.682, 6.831, 7.235], [0.907, 7.991, 6.157], [10.262, 0.48, 11.808], [6.832, 8.482, 10.996], [1.533, 2.036, 8.054], [8.628, 0.495, 12.023], [8.243, 2.182, 8.264], [1.905, 4.842, 10.235], [2.145, 10.183, 7.076], [6.48, 2.259, 6.284], [0.7, 9.959, 11.014], [10.131, 0.107, 7.505], [10.202, 5.732, 6.579], [7.628, 9.731, 11.654], [7.892, 6.78, 5.867], [8.597, 5.654, 6.811], [3.987, 2.076, 7.094], [8.492, 9.428, 5.628], [7.76, 7.506, 10.196], [2.023, 5.697, 11.606], [3.604, 6.718, 9.554], [9.578, 6.036, 10.756], [5.31, 1.259, 6.725], [0.48, 10.253, 5.07], [3.568, 2.063, 9.752], [3.064, 2.584, 8.292], [1.275, 10.438, 9.57], [4.556, 3.926, 11.593], [2.675, 5.5, 8.927], [4.746, 2.533, 10.786], [9.08, 6.293, 15.641], [8.598, 2.796, 18.046], [7.091, 5.387, 20.329], [1.868, 9.314, 22.146], [2.335, 2.662, 17.586], [3.716, 9.466, 18.286], [3.456, 6.264, 12.192], [8.867, 9.314, 22.144], [1.867, 6.527, 16.74], [1.923, 6.587, 19.902], [3.618, 8.987, 23.958], [1.773, 5.189, 18.374], [5.409, 5.411, 18.483], [0.196, 0.144, 20.219], [1.864, 1.341, 21.944], [8.744, 6.611, 19.839], [0.082, 5.837, 20.361], [3.592, 5.395, 20.247], [5.367, 4.062, 22.144], [8.682, 5.294, 18.357], [8.868, 4.065, 22.148], [5.346, 6.854, 19.859], [10.269, 6.526, 16.729], [3.617, 1.294, 23.898], [0.116, 6.547, 23.909], [3.619, 10.426, 22.428], [8.858, 0.263, 18.4], [7.118, 6.545, 23.904], [1.868, 4.065, 22.143], [1.254, 7.842, 18.496], [7.128, 0.154, 20.29], [0.23, 2.659, 19.512], [5.321, 1.562, 19.861], [0.12, 3.736, 23.957], [7.019, 7.94, 20.086], [5.367, 7.841, 23.534], [0.116, 10.428, 22.429], [7.065, 4.118, 18.562], [7.116, 3.736, 23.959], [0.06, 1.916, 16.037], [0.116, 8.989, 23.957], [8.865, 1.342, 21.947], [5.439, 0.12, 18.409], [3.623, 4.141, 18.312], [9.98, 9.686, 16.365], [3.94, 0.108, 16.351], [8.924, 1.644, 19.798], [7.248, 9.419, 18.634], [8.867, 7.842, 23.535], [8.868, 6.593, 21.95], [3.619, 6.545, 23.906], [5.367, 2.59, 23.534], [5.365, 1.34, 21.948], [0.117, 1.295, 23.901], [1.901, 1.493, 19.687], [7.116, 8.987, 23.959], [5.36, 2.707, 17.976], [5.365, 6.588, 21.951], [7.058, 2.688, 20.042], [8.867, 2.59, 23.533], [1.866, 7.842, 23.538], [9.018, 8.252, 18.721], [3.623, 7.942, 19.712], [0.118, 5.18, 22.435], [5.368, 9.312, 22.142], [3.618, 5.179, 22.433], [7.118, 1.294, 23.905], [0.032, 9.506, 18.221], [7.118, 5.177, 22.432], [1.866, 6.593, 21.953], [1.868, 2.59, 23.53], [7.119, 10.428, 22.431], [3.617, 3.736, 23.958], [3.601, 0.153, 20.198], [6.615, 4.555, 13.908], [7.184, 10.35, 16.509], [5.742, 1.21, 16.393], [5.532, 5.481, 12.394], [2.072, 9.523, 11.754], [5.723, 7.729, 11.958], [1.705, 9.95, 15.085], [8.905, 0.678, 15.588], [1.376, 7.106, 11.051], [10.427, 3.794, 17.374], [2.055, 1.188, 15.82], [3.152, 8.145, 16.823], [1.907, 7.062, 14.67], [5.636, 8.061, 17.943], [1.222, 5.081, 12.852], [2.904, 1.728, 14.108], [3.638, 8.266, 11.041], [6.469, 4.59, 16.49], [3.266, 8.734, 14.832], [3.675, 5.473, 16.705], [3.592, 2.708, 19.91], [1.902, 0.07, 18.135], [5.623, 6.564, 16.411]]}, "structure_after_r2SCAN": {"cell_angstrom": [10.5, 10.5, 29.0], "elements": "Si O O O O Si Si O O O Si O Si O O Si Si O Si Si O O O O O O O Si O O Si O O O O O O O Si O Si Si O O Si O Si O O O O Si O O O O Si O O O Si O O Si O O Si O O Si Si Si O O O O Hf O O Hf Hf O O O O O Hf O O O O O Hf O O O Hf O O O O O O Hf O O Hf Hf Hf O O O O O Hf O O Hf Hf Hf O O Hf O O Hf O O O O Hf Hf O O Hf O Hf O Hf Hf O Hf Hf O O O O Zr Zr O O O Zr O Ce Zr O O O O O Ce O Zr O O O Zr", "tags": "111110100100100011010101010011010011110010011010100100100001111001011011112111211211121112121122212211112122121221111112222221212122112222122222111111111111111111111111", "positions_angstrom": [[6.907, 4.111, 15.142], [6.62, 5.459, 10.822], [0.701, 4.985, 15.377], [8.293, 0.792, 13.576], [7.155, 7.12, 15.584], [1.683, 9.349, 5.764], [8.043, 5.755, 9.974], [3.358, 4.165, 8.359], [4.925, 0.256, 5.521], [10.006, 8.812, 10.701], [9.61, 0.079, 5.948], [5.833, 0.377, 7.988], [0.411, 5.899, 14.05], [0.012, 7.313, 8.64], [5.95, 8.423, 5.192], [5.747, 9.278, 8.258], [7.688, 2.668, 9.736], [6.05, 2.653, 9.834], [7.364, 8.308, 6.036], [3.953, 1.221, 13.342], [2.105, 6.207, 7.607], [8.388, 4.768, 15.469], [8.967, 1.576, 5.77], [7.082, 2.552, 15.56], [4.511, 8.769, 7.313], [5.578, 9.086, 9.859], [7.072, 8.589, 7.619], [4.584, 9.181, 5.718], [8.349, 4.09, 9.938], [4.984, 1.816, 14.428], [1.116, 0.447, 8.069], [3.889, 10.092, 13.452], [8.209, 4.13, 6.46], [3.106, 8.949, 5.041], [9.386, 6.479, 13.936], [4.625, 1.433, 11.884], [8.096, 1.651, 10.932], [4.292, 7.566, 14.676], [8.014, 2.541, 6.692], [8.266, 6.064, 8.36], [10.319, 7.32, 10.23], [0.682, 6.831, 7.235], [0.907, 7.991, 6.157], [10.129, 0.471, 11.832], [6.736, 8.484, 10.986], [1.533, 2.036, 8.054], [8.485, 0.516, 11.992], [8.243, 2.182, 8.264], [1.828, 4.871, 10.189], [2.145, 10.183, 7.076], [6.48, 2.259, 6.284], [0.586, 9.965, 11.036], [10.131, 0.107, 7.505], [10.202, 5.732, 6.579], [7.52, 9.718, 11.667], [7.892, 6.78, 5.867], [8.597, 5.654, 6.811], [3.987, 2.076, 7.094], [8.492, 9.428, 5.628], [7.668, 7.511, 10.195], [1.866, 5.719, 11.563], [3.619, 6.703, 9.563], [9.492, 6.074, 10.763], [5.31, 1.259, 6.725], [0.48, 10.253, 5.07], [3.533, 1.994, 9.716], [3.064, 2.584, 8.292], [1.254, 10.414, 9.605], [4.362, 3.958, 11.426], [2.675, 5.5, 8.927], [4.693, 2.548, 10.71], [8.599, 6.449, 15.397], [8.105, 3.086, 17.926], [6.544, 5.651, 20.138], [1.319, 9.599, 21.945], [1.778, 2.947, 17.428], [3.164, 9.747, 18.039], [3.284, 6.293, 12.167], [8.317, 9.599, 21.943], [1.351, 6.814, 16.537], [1.379, 6.843, 19.698], [3.069, 9.273, 23.758], [1.241, 5.461, 18.176], [4.889, 5.659, 18.275], [-0.382, 0.408, 20.032], [1.314, 1.627, 21.743], [8.198, 6.874, 19.638], [-0.463, 6.096, 20.158], [3.056, 5.665, 20.044], [4.818, 4.348, 21.944], [8.112, 5.607, 18.141], [8.319, 4.351, 21.947], [4.799, 7.118, 19.636], [9.773, 6.78, 16.463], [3.067, 1.58, 23.698], [-0.433, 6.832, 23.708], [3.069, 10.712, 22.227], [8.345, 0.547, 18.112], [6.568, 6.831, 23.703], [1.319, 4.351, 21.942], [0.722, 8.085, 18.287], [6.658, 0.417, 20.079], [-0.29, 2.913, 19.344], [4.78, 1.824, 19.671], [-0.43, 4.021, 23.757], [6.465, 8.196, 19.873], [4.818, 8.127, 23.334], [-0.433, 10.714, 22.228], [6.544, 4.379, 18.396], [6.566, 4.021, 23.759], [-0.404, 2.124, 15.933], [-0.433, 9.275, 23.757], [8.316, 1.628, 21.747], [4.935, 0.342, 18.26], [3.092, 4.422, 18.131], [9.555, 9.83, 16.193], [3.382, 0.61, 16.314], [8.384, 1.878, 19.6], [6.73, 9.661, 18.422], [8.317, 8.127, 23.334], [8.319, 6.879, 21.749], [3.069, 6.831, 23.706], [4.817, 2.876, 23.333], [4.815, 1.626, 21.747], [-0.433, 1.581, 23.7], [1.383, 1.766, 19.496], [6.566, 9.272, 23.758], [4.831, 2.964, 17.828], [4.816, 6.874, 21.75], [6.512, 2.946, 19.872], [8.318, 2.876, 23.333], [1.317, 8.128, 23.337], [8.508, 8.53, 18.572], [3.077, 8.197, 19.451], [-0.432, 5.466, 22.234], [4.819, 9.598, 21.941], [3.069, 5.465, 22.232], [6.568, 1.58, 23.704], [-0.468, 9.758, 18.062], [6.568, 5.463, 22.232], [1.316, 6.879, 21.752], [1.318, 2.876, 23.329], [6.569, 10.714, 22.23], [3.068, 4.022, 23.757], [3.062, 0.425, 20.002], [6.326, 4.61, 13.729], [6.653, 10.491, 16.338], [5.283, 1.455, 16.3], [5.355, 5.49, 12.2], [1.894, 9.459, 11.887], [5.574, 7.742, 11.91], [1.262, 10.28, 14.826], [8.454, 0.83, 15.531], [1.3, 7.147, 10.98], [9.971, 3.996, 17.219], [1.629, 1.512, 15.546], [2.534, 8.516, 16.508], [1.354, 7.218, 14.423], [5.107, 8.293, 17.705], [0.94, 5.137, 12.733], [2.553, 1.95, 13.816], [3.528, 8.282, 10.988], [5.956, 4.767, 16.288], [2.65, 8.911, 14.46], [3.148, 5.769, 16.538], [3.054, 2.983, 19.736], [1.358, 0.326, 17.982], [5.142, 6.795, 16.188]]}, "run_times": ["melt and quench of 2 cells with the learned potential PET-MAD, 64 runs (168 atoms): 2,177 to 7,781 s each on 4 vCPUs (AMD EPYC, Intel Xeon).", "r²SCAN relaxation, 128 runs (168 atoms): 385 to 3,536 s each on 16 vCPUs (AMD EPYC, Intel Xeon).", "HSE06 single point, 4 runs (168 atoms): 550 to 2,776 s each on 16 vCPUs (AMD EPYC, Intel Xeon)."]}